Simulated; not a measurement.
{"formula": "LuBiV2O8", "space_group": "I-4m2", "property": "refractive index and optical absorption", "method": {"name": "r²SCAN with spin–orbit coupling, by independent particles, with the shift that would give HSE06's gap without the coupling, and without excitons, local fields or phonons", "program": "dft", "known_error": "In our tests it missed 15 measured gaps of compounds of Tl, Pb or Bi by 0.4 eV on average, mostly too low, and eight refractive indices were 4% too high."}, "notes": ["Each transition is smeared by 0.1 eV, which limits how well an onset is placed.", "r²SCAN puts lutetium's filled 4f level too high, so it may form the valence top here or mix into it, where a real crystal's doesn't.", "The onsets share the error of HSE06's gap. In our tests on 25 oxides of early transition metals to which it gave 2 to 4 eV, HSE06 missed the measured gap, mostly an edge of absorption, by 0.4 eV on average, and was usually too wide."], "structure": {"cell": {"a": 7.163, "c": 6.325}, "sites": [["Lu", "2a", 0, 0, 0], ["Bi", "2c", 0, 0.5, 0.25], ["V", "2b", 0, 0, 0.5], ["V", "2d", 0, 0.5, 0.75], ["O", "8i", 0.1792, 0, 0.6778], ["O", "8i", 0.3118, 0, 0.0824]], "relaxed_in": "r²SCAN", "starting_structure": "a guess, made by putting other elements into another crystal's structure, and relaxing or resizing it with learned potentials"}, "values": {"refractive_index_at_long_wavelengths": 2.22, "electronic_permittivity": 4.91, "refractive_index_at_589_nm": 2.3, "refractive_index_at_589_nm_by_polarisation": {"across c": 2.23, "along c": 2.45}, "birefringence_at_long_wavelengths": 0.196, "birefringence_at_589_nm": 0.221, "abbe_number": 19, "onset_of_direct_absorption_at_1_per_μm_eV": 3.98, "onset_above_band_gap_eV": 0.1, "onset_of_direct_absorption_at_10_per_μm_eV": 4.12, "direct_absorption_at_589_nm_per_μm": 0, "efficiency_of_an_ideal_solar_cell_0.5_μm_thick_by_direct_absorption_percent": 0.0}, "ground_state": {"method": "r²SCAN", "program": "dft", "energy_above_hull_meV_per_atom": 12, "magnetic_order": "none"}, "notes_on_the_results": {"notes": ["Every transition is moved up by 0.98 eV, which without the coupling would make the least direct gap 4.25 eV, as in HSE06. The coupling narrows r²SCAN's least direct gap by 0.26 eV, to 3.00 eV, which the shift makes 3.98 eV. It narrows r²SCAN's band gap by 0.04 eV, and the same change turns the 3.92 eV in HSE06 into 3.88 eV.", "Up to 11 eV, the mean ε₂, smoothed by 0.1 eV, has peaks of 3.8 at 4.4 eV, 6.4 at 5.5 eV and 6.6 at 6.8 eV.", "Without the coupling, by the same functional and shift, absorption would reach 1 per μm at 4.25 eV, which is 0.33 eV above its band gap of 3.92 eV; the index at 589 nm would be 2.27; the Abbe number would be 20.8; a film's efficiency would be 0.0%.", "The remaining notes are on the crystal's structure and ground state.", "Without spin–orbit coupling, a wide gap in r²SCAN of an oxide of Bi is typically within about 10% of the measured edge of absorption."]}, "run_times": {"this_property": ["r²SCAN single point (12 atoms, 4×4×4 k-mesh): 5 s on 4 vCPUs (AMD EPYC).", "HSE06 single point with band energies (12 atoms, 4×4×4 k-mesh, bands at 3 k-points): 29 s on 16 vCPUs (Intel Xeon).", "r²SCAN+SOC single point with band energies (12 atoms, 4×4×4 k-mesh, with a search for the band edges over many further k-points): 11 s on 16 vCPUs (Intel Xeon).", "r²SCAN+SOC single point with independent-particle optics (12 atoms, 5×5×5 k-mesh, 25×25×25 k-mesh for the optics, 216 bands): 31 min on 16 vCPUs (Intel Xeon).", "r²SCAN single point with independent-particle optics (12 atoms, 5×5×5 k-mesh, 25×25×25 k-mesh for the optics, 108 bands): 7.0 min on 16 vCPUs (Intel Xeon).", "r²SCAN single point with independent-particle optics (12 atoms, 5×5×5 k-mesh, 108 bands, k·p interpolation between the k-points): 29 s on 4 vCPUs (AMD EPYC).", "Together these used 10 vCPU-hours."]}}